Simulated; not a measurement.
{"formula": "C20H32Cl2MnN4O12", "space_group": "P-1", "property": "relaxed structure and formation energy", "method": {"name": "r²SCAN+rVV10", "program": "dft", "known_error": "On molecular and organic crystals with hydrogen in our tests, none with a Hubbard U, it put 14 formation energies 0.1 eV per atom below their measured enthalpies, and made volumes 5% too small, on average. Its competing phases and elements may have used any of our builds. Put on one zero, their energies agreed within 0.13 meV per atom in nine of ten, but about one magnetic run in fifty ended in another state."}, "notes": ["The hull is built from a list of measured and predicted phases of these elements, in the same method. Most of those were relaxed by a learned potential and then loosely by DFT, which in a few left the potential's cell as it was.", "In our tests the cohesive energies of 22 transition metals missed by 0.4 eV per atom on average, and a compound carries its elements' errors in proportion.", "The formation energy leaves out zero-point energy, which matters with so much hydrogen.", "The cohesive energy is relative to free atoms, and not to free molecules.", "An organic compound can lie far above the hull and still keep, since its bonds change only over high barriers.", "The groups are judged by their atoms' distances, and leave out bonds to metals.", "A label such as N1 counts that element's sites, in the structure's order.", "Our list of phases has no other structure of this formula, so none was compared.", "Without a U, the gap in r²SCAN+rVV10 of a compound with moments on an open d shell can be several times too narrow.", "r²SCAN+rVV10 can choose the wrong magnetic order, or give one to a crystal that really has none."], "caution": "Some of these results are doubtful; see the notes after them.", "structure": {"cell": {"a": 6.396, "b": 10.254, "c": 10.401, "alpha": 84.79, "beta": 74.57, "gamma": 89.92}, "sites": [["N", "2i", 0.2074, 0.692, 0.5842], ["N", "2i", 0.3415, 0.0789, 0.3209], ["H", "2i", 0.1218, 0.593, 0.7743], ["H", "2i", 0.1387, 0.824, 0.7876], ["H", "2i", 0.1541, 0.7599, 0.9298], ["H", "2i", 0.1108, 0.7882, 0.1468], ["H", "2i", 0.1669, 0.3757, 0.693], ["H", "2i", 0.1751, 0.9119, 0.2076], ["H", "2i", 0.2084, 0.1993, 0.6171], ["H", "2i", 0.2184, 0.4037, 0.9443], ["H", "2i", 0.2611, -0.0104, 0.5138], ["H", "2i", 0.297, 0.7788, 0.3905], ["H", "2i", 0.315, 0.1847, 0.9305], ["H", "2i", 0.3437, 0.5674, 0.29], ["H", "2i", 0.4276, 0.0568, 0.8758], ["H", "2i", 0.3689, 0.3956, 0.2151], ["H", "2i", 0.413, 0.1757, 0.1318], ["H", "2i", 0.4613, 0.3747, 0.9233], ["Mn", "1a", 0, 0, 0], ["C", "2i", 0.1719, 0.5804, 0.6685], ["C", "2i", 0.1972, 0.4597, 0.6192], ["C", "2i", 0.2559, 0.2025, 0.5089], ["C", "2i", 0.2593, 0.448, 0.4812], ["C", "2i", 0.2695, 0.6847, 0.4497], ["C", "2i", 0.2834, 0.084, 0.4553], ["C", "2i", 0.2866, 0.3206, 0.4261], ["C", "2i", 0.295, 0.5656, 0.3979], ["C", "2i", 0.3443, 0.3104, 0.2875], ["C", "2i", 0.3704, 0.1903, 0.2372], ["O", "2i", 0.0612, 0.875, 0.172], ["O", "2i", 0.1165, 0.8401, 0.8831], ["O", "2i", 0.1829, 0.8065, 0.6295], ["O", "2i", 0.3203, 0.089, 0.952], ["O", "2i", 0.3319, 0.3487, 0.8978], ["O", "2i", 0.3711, 0.9644, 0.2721], ["Cl", "2i", 0.2087, 0.6027, 0.0604]], "relaxed_in": "r²SCAN+rVV10", "before_relaxation": {"source": "a measured one from the Crystallography Open Database", "space_group": "P-1", "cell": {"a": 6.806, "b": 10.3, "c": 10.509, "alpha": 83.97, "beta": 73.41, "gamma": 88.77}, "sites": [["N", "2i", 0.2055, 0.6927, 0.5868], ["N", "2i", 0.3396, 0.085, 0.3247], ["H", "2i", 0.1254, 0.5861, 0.7619], ["H", "2i", 0.13, 0.8271, 0.7965], ["H", "2i", 0.1429, 0.7614, 0.9236], ["H", "2i", 0.151, 0.8091, 0.1337], ["H", "2i", 0.1687, 0.3864, 0.6803], ["H", "2i", 0.2071, 0.9205, 0.1701], ["H", "2i", 0.2161, 0.2074, 0.6034], ["H", "2i", 0.2605, 0.4184, 0.9494], ["H", "2i", 0.2616, 0.0108, 0.5141], ["H", "2i", 0.2933, 0.7638, 0.3964], ["H", "2i", 0.3, 0.1855, 0.9384], ["H", "2i", 0.3379, 0.5672, 0.3099], ["H", "2i", 0.347, 0.0818, 0.8362], ["H", "2i", 0.3653, 0.3908, 0.2343], ["H", "2i", 0.4076, 0.1923, 0.1507], ["H", "2i", 0.4613, 0.3628, 0.9383], ["Mn", "1a", 0, 0, 0], ["C", "2i", 0.1687, 0.5817, 0.6702], ["C", "2i", 0.1945, 0.462, 0.6211], ["C", "2i", 0.2554, 0.2062, 0.5112], ["C", "2i", 0.2582, 0.4518, 0.4847], ["C", "2i", 0.268, 0.6869, 0.4537], ["C", "2i", 0.2827, 0.0883, 0.4579], ["C", "2i", 0.2856, 0.3237, 0.4293], ["C", "2i", 0.2946, 0.5691, 0.402], ["C", "2i", 0.3435, 0.3148, 0.2928], ["C", "2i", 0.3692, 0.1959, 0.2426], ["O", "2i", 0.0851, 0.8846, 0.1662], ["O", "2i", 0.0978, 0.8381, 0.8861], ["O", "2i", 0.1813, 0.808, 0.6323], ["O", "2i", 0.301, 0.0906, 0.9304], ["O", "2i", 0.3478, 0.3517, 0.9085], ["O", "2i", 0.3676, 0.9702, 0.2754], ["Cl", "2i", 0.2055, 0.6067, 0.0633]]}}, "values": {"formation_energy_eV_per_atom": -0.453, "energy_above_hull_meV_per_atom": 245, "cohesive_energy_eV_per_atom": 4.51, "band_gap_eV": 0.85, "gap_is_direct": true, "least_direct_gap_eV": 0.85, "density_g_per_cm3": 1.64, "volume_Å3_per_atom": 9.22, "magnetic_order": "ferromagnetic", "kind_of_order_is_decided_in_this_method": false, "net_moment_μB_per_formula_unit": 5.0, "covalent_groups_of_non_metals_per_formula_unit": {"C10H8N2O2": 2, "H2O": 8}, "dimensions_of_bonding": 0, "is_polar": false, "nearest_neighbours_Å": {"H–O": 0.97, "H–C": 1.08, "N–O": 1.3, "C–C": 1.37, "H–Cl": 2.1, "Mn–O": 2.14}, "neighbours": {"N1 and N2": "1 O at 1.30 to 1.31 Å and 2 C at 1.35 to 1.36 Å", "H1, H5, H7, H9, H10, H12, H14 and H15": "1 C at 1.08 Å", "H2, H6 and H11": "1 O at 0.99 Å, facing 1 O at 1.62 to 1.68 Å (O–H···O 174 to 176°)", "H3, H4 and H16": "1 O at 0.98 Å, facing 1 Cl at 2.10 to 2.20 Å (O–H···Cl 164 to 171°)", "H8": "1 O at 0.97 Å, facing 1 Cl at 2.46 Å (O–H···Cl 135°)", "H13": "1 O at 0.98 Å, facing 1 O at 1.75 Å (O–H···O 168°)", "Mn": "6 O (2 at 2.14, 2 at 2.16 and 2 at 2.22 Å) [MnO₆ octahedron, angles 86 to 94°]", "C1, C5, C6 and C10": "1 H at 1.08 Å, 1 N at 1.35 to 1.36 Å and 1 C at 1.37 to 1.38 Å (N–C–C 120 to 121°)", "C2, C3, C8 and C9": "1 H at 1.08 Å and 2 C at 1.37 to 1.40 Å (C–C–C 121°)", "C4 and C7": "3 C at 1.40 to 1.47 Å", "O1, O2 and O4": "2 H at 0.98 to 0.99 Å (106 to 107° apart) and 1 Mn at 2.14 to 2.22 Å", "O3 and O6": "1 N at 1.30 to 1.31 Å", "O5": "2 H at 0.97 and 0.98 Å (105° apart)", "Cl": "1 H at 2.10 Å"}, "lowest_mixture_of_other_formulas": [{"formula": "H2O", "space_group": "R-3", "share_of_atoms": 0.275, "formation_energy_eV_per_atom": -1.067, "structure_is_from": "the Materials Project"}, {"formula": "C", "share_of_atoms": 0.271}, {"formula": "(NH4)2CO3·H2O", "space_group": "Pnma", "share_of_atoms": 0.18, "formation_energy_eV_per_atom": -0.855, "structure_is_from": "OQMD"}, {"formula": "NH4Cl", "space_group": "P-43m", "share_of_atoms": 0.169, "formation_energy_eV_per_atom": -0.706, "structure_is_from": "the Materials Project"}, {"formula": "MnO(OH)", "space_group": "P2_1/c", "share_of_atoms": 0.056, "formation_energy_eV_per_atom": -1.754, "structure_is_from": "the Materials Project"}, {"formula": "NH3·H2O", "space_group": "Pbca", "share_of_atoms": 0.049, "formation_energy_eV_per_atom": -0.675}], "energy_above_that_mixture_meV_per_atom": 245}, "measured": ["Measured at 298 K: a = 6.806 Å, b = 10.300 Å, c = 10.509 Å, α = 83.97°, β = 73.41° and γ = 88.77° (Song and Ma, Acta Crystallographica E, 2007; COD 2213011). The relaxed volume is 6.8% smaller. In the measured cell, the relaxed fractional coordinates put every atom but H within 0.30 Å of its measured place, and every H within 0.81 Å. A measured place of H is often rough, above all where it was found with X-rays, which hardly see H and put it too near the atom that it is bonded to."], "notes_on_the_results": {"notes": ["DFT reaches this structure both by itself and after a learned potential has taken the relaxation's first steps. No distortion of lower symmetry was looked for, except any that an order of spins or orbitals brings, so the crystal may be unstable against one.", "The lowest orders that were compared lie within 1 meV per magnetic atom of each other, so in this method the crystal would order only below about 10 K, if at all, unless other pairs of spins couple more strongly.", "Its volume ends 7% smaller and its cell's a ends 6% shorter than in the measured structure from which it began. The calculation leaves out thermal and zero-point expansion.", "The strongest bonds, judged by their lengths, form separate C₁₀H₈O₂N₂, MnO₆H₁₂ and H₂O groups and single Cl atoms, and the shortest contact between those is H–O at 1.62 Å. Between atoms other than H it is O–O at 2.61 Å.", "The formation energy is relative to N₂ molecules, H₂ molecules, antiferromagnetic δ-Mn (lower in r²SCAN+rVV10 than its usual form), graphite, O₂ molecules and Cl₂ molecules.", "The magnetic order is undecided, since the lowest states are too close to rank with confidence.", "The band gap is direct, at the zone-boundary point k = (0, 0, 0.5). Both edges of the gap belong to the majority spin. The valence bands are as high at the zone-boundary point k = (0.5, 0, 0), to within 0.01 eV. Here k is in the reciprocal axes of the conventional cell."]}, "run_times": {"relaxation_and_ground_state": ["The learned potential PET-OMat, first guess at the structure, which DFT may not use (71 atoms): 34 s on 4 vCPUs (AMD EPYC).", "r²SCAN+rVV10 single point, 19 runs (spin-polarised): from 13 s (71 atoms, 24 k-points, light settings) to 3.0 min (71 atoms, 72 k-points) on 16 vCPUs, summing to 19 min.", "r²SCAN+rVV10 relaxation, 7 runs (spin-polarised): from 22 s (71 atoms, 16 k-points, 2 steps) to 2.6 min (71 atoms, 18 k-points, 12 steps) on 16 vCPUs, summing to 9.6 min.", "r²SCAN+rVV10 single point with band energies, 2 runs (71 atoms, 72 k-points, spin-polarised): 2.1 min (bands at 14 k-points) and 2.6 min (bands at 101 k-points) on 16 vCPUs (Intel Xeon).", "Together these used 8.9 vCPU-hours."]}}